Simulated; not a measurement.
{"material": "amorphous Ti₅₆Zr₃₂Al₁₂", "nominal_atomic_percent": {"Al": 12.0, "Ti": 56.0, "Zr": 32.0}, "how_its_cells_were_made": "The learned potential PET-MAD-S 1.6 cooled 6 melts of about 100 atoms (starting temperature 1900 to 2200 K) at 24 to 190 K/ps, with its pressure corrected to DFT's, to 45% of their starting temperature, and then to 300 K in a few ps. VASP, in r²SCAN at one k-point, without spin, then relaxed each glass's atoms and volume at 0 K. So fast a quench leaves more disorder than a real glass has, and the composition may really crystallise or unmix.", "cell": "Number 5 of 6. One cell's values scatter about the glass's.", "atoms_in_the_cell": {"Al": 12, "Ti": 56, "Zr": 32}, "structure": {"method": "A learned potential's quench, relaxed in r²SCAN by VASP.", "cubic_cell_side_angstrom": 12.387, "positions_angstrom": {"Al": [[9.16, 8.02, 11.1], [1.8, 5.94, 0.03], [0.11, 5.16, 10.42], [12.19, 1.62, 0.6], [8.71, 0.92, 6.48], [7.94, 6.85, 3.77], [8.27, 10.53, 11.34], [12.13, 10.7, 5.46], [3.23, 7.15, 5.97], [1.4, 7.76, 10.37], [4.45, 10.51, 4.16], [3.88, 2.26, 6.46]], "Ti": [[10.01, 8.73, 3.8], [3.0, 10.94, 1.47], [5.32, 7.55, 4.19], [1.78, 2.49, 4.73], [4.44, 4.9, 12.3], [1.48, 0.49, 6.8], [4.79, 9.0, 1.9], [10.55, 2.27, 7.87], [5.21, 9.24, 6.48], [7.36, 11.0, 7.22], [5.36, 10.46, 12.1], [10.37, 4.7, 8.68], [9.68, 5.29, 11.36], [4.6, 2.69, 1.31], [4.29, 11.97, 6.42], [8.3, 6.49, 8.58], [3.27, 2.01, 9.06], [9.37, 5.8, 6.2], [11.73, 7.46, 12.15], [6.53, 5.49, 5.77], [0.4, 6.94, 2.38], [10.49, 9.71, 0.91], [0.45, 7.84, 5.09], [0.16, 9.59, 2.91], [2.54, 8.55, 3.51], [10.99, 7.3, 9.3], [2.73, 11.57, 8.63], [5.31, 4.03, 8.13], [0.8, 3.03, 8.56], [5.9, 4.55, 3.02], [3.99, 4.43, 4.73], [0.58, 11.32, 0.57], [7.42, 3.87, 0.37], [9.58, 2.2, 0.94], [9.32, 9.69, 8.82], [2.75, 4.6, 7.09], [10.95, 5.96, 4.02], [11.49, 1.13, 5.46], [1.74, 8.68, 0.72], [10.28, 12.17, 12.11], [9.58, 3.25, 5.34], [2.19, 1.33, 1.88], [5.26, 6.64, 7.93], [7.12, 2.06, 2.35], [6.38, 6.36, 1.35], [6.73, 12.19, 4.8], [7.96, 3.73, 7.58], [9.24, 1.11, 3.73], [7.13, 9.62, 3.88], [9.37, 10.97, 5.13], [8.22, 3.23, 10.18], [2.26, 3.96, 2.32], [1.58, 5.47, 4.47], [2.44, 9.85, 5.98], [4.2, 1.57, 3.86], [2.56, 10.3, 11.03]], "Zr": [[3.54, 8.76, 8.69], [8.72, 0.26, 9.39], [1.96, 3.09, 11.69], [0.62, 9.56, 8.17], [12.1, 4.17, 6.14], [11.66, 10.04, 10.64], [5.43, 12.13, 2.05], [8.87, 4.33, 2.83], [8.33, 11.39, 1.88], [11.63, 4.58, 0.88], [5.58, 11.41, 9.51], [6.19, 1.32, 7.99], [0.79, 0.52, 10.29], [5.46, 2.69, 10.72], [3.69, 0.43, 11.63], [7.29, 0.82, 12.04], [10.9, 2.54, 10.7], [6.69, 8.69, 9.55], [7.8, 8.22, 6.26], [11.9, 2.97, 3.2], [0.94, 6.53, 7.72], [11.35, 12.1, 2.78], [11.15, 11.9, 7.95], [9.66, 6.9, 1.47], [3.55, 6.36, 2.3], [7.31, 8.63, 0.87], [1.86, 12.01, 4.02], [4.27, 7.67, 11.61], [6.59, 2.7, 5.19], [10.64, 8.43, 6.7], [6.69, 5.81, 10.72], [3.15, 5.29, 9.77]]}}, "density": {"method": "The volume that VASP's r²SCAN gave after the learned potential's quench.", "known_error": "Against 31 measured amorphous metals it was 3% high on average, and its root-mean-square error in a change was 9%.", "g_per_cm3": 5.18}, "resistivity": {"method": "Calculated by the Kubo–Greenwood formula, in r²SCAN without spin, by our plane-wave PAW DFT code, at 500 eV on a shifted 3×3×3 mesh. The formula's delta function is broadened to a half-width of 0.1 eV at 1/e of its height. The conductivity is averaged over the axes. The structure is VASP's relaxed one, with no thermal motion, so the temperature enters only by the Fermi function. Spin–orbit coupling, localisation beyond the cell, and a real sample's impurities, voids and surfaces are left out.", "known_error": "It narrowly missed our bar on 93 measured amorphous metals with under 40% of Mn, Fe and Co. It was about 10% low on average, and the root-mean-square error of the logarithm was 26% (32% among films), against 53% for one constant. By a split made afterwards, the 71 that are based on transition metals give 21% against 28%, with 83% of clearly different pairs in the right order, where our bar is 85%. All ten that measure over 300 µΩ cm came out at 0.4 to 0.7 of that. Only one of the 93 held nitrogen, and none was a boride or phosphide of an early transition metal.", "cautions": ["Some of these results are doubtful; see the notes after them."], "at_300_k_microohm_cm": 191.0, "at_other_broadenings_microohm_cm": {"0.05 eV": 198.0, "0.2 eV": 179.0, "0.4 eV": 164.0}, "notes_on_the_results": {"cautions": ["In this cell, Bragg reflections are stronger than in most of our glasses, and such partial order can lower the resistivity.", "In this cell, the program found no broadening at which the conductivity is level at 300 K.", "Among the checked alloys that were calculated at 100 to 200 µΩ cm, one constant did as well as this method (22%), so a small difference from another such alloy may not be real."]}}, "density_of_states": {"method": "Our sums over the same levels, in r²SCAN without spin, by our plane-wave PAW DFT code, each broadened by exp(−x²/s²) with s = 0.15 eV, and counting both spins.", "known_error": "It wasn't checked against measurements. A measured Sommerfeld coefficient is larger than the bare one, by the electrons' coupling to vibrations and spins.", "at_the_fermi_level_per_ev_and_atom": 1.1}, "run_times": ["r²SCAN ground state and Kubo–Greenwood sums in our DFT code (100 atoms): 310 s on 16 vCPUs (AMD EPYC)."]}